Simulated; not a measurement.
{"formula": "BiInO2", "space_group": "P6_3/mmc", "property": "band gap", "method": {"name": "HSE06, without phonons or spin–orbit coupling, but for the values that name the coupling", "program": "dft", "known_error": "In our tests HSE06 closed several narrow gaps, of up to 0.3 eV, and an optical one of 0.75 eV. A zero can also be false where the real crystal has a lower symmetry."}, "notes": ["The calculation keeps the crystal's symmetry, so it could miss a gap that needs orbitals or charges to order, or atoms to pair."], "structure": {"cell": {"a": 3.347, "c": 13.818}, "sites": [["Bi", "2c", "1/3", "2/3", 0.25], ["In", "2a", 0, 0, 0], ["O", "4f", "1/3", "2/3", 0.0779]], "relaxed_in": "r²SCAN", "starting_structure": "a calculated one from the Alexandria database"}, "values": {"band_gap_eV": 0.0, "band_gap_with_spin_orbit_eV": 0.0}, "ground_state": {"method": "r²SCAN", "program": "dft", "energy_above_hull_meV_per_atom": 67, "band_gap_eV": 0.0, "band_gap_with_spin_orbit_eV": 0.0, "magnetic_order": "none"}, "notes_on_the_results": {"notes": ["When HSE06 is made self-consistent with spin–orbit coupling, there is still no gap.", "The remaining notes are on the crystal's structure and ground state.", "Spin–orbit coupling takes the ground state's density of states at the Fermi level from 0.13 to 0.16 per eV per atom."]}, "run_times": {"this_property": ["HSE06 single point with band energies (8 atoms, 128 k-points, bands at 5 k-points): 38 s on 16 vCPUs (AMD EPYC).", "r²SCAN+SOC single point with band energies (8 atoms, 300 k-points, with a search for the band edges over many further k-points): 7 s on 16 vCPUs (AMD EPYC).", "HSE06+SOC single point with band energies (8 atoms, 128 k-points, bands at 4 k-points): 5.0 min on 16 vCPUs (AMD EPYC).", "Together these used 91 vCPU-minutes."]}}